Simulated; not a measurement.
{"formula": "Ti2Pd3Pt", "space_group": "Cmmm", "property": "magnetic moments under pressure", "method": {"name": "r²SCAN, from cells of slightly less and more volume with the shape and atoms relaxed, at 0 K", "program": "dft", "known_error": "In our tests of r²SCAN on three strongly magnetic metals, the net moment's fall with pressure was within 12% of the measured one in two of them, but three times too small in YFe₂, and in 29 crystals whose d ln m/d ln V was 1 or more, another meta-GGA found no magnetic order in half, and typically differed by a factor of two in the rest."}, "notes": ["The values leave out spin–orbit coupling.", "The remaining notes are on the crystal's structure and ground state.", "r²SCAN can give a metal moments that are too large, or that the real one lacks, and can choose the wrong order."], "structure": {"cell": {"a": 3.912, "b": 11.881, "c": 3.898}, "sites": [["Ti", "4i", 0, 0.3414, 0], ["Pd", "2c", 0.5, 0, 0.5], ["Pd", "4j", 0, 0.1695, 0.5], ["Pt", "2a", 0, 0, 0]], "relaxed_in": "r²SCAN", "starting_structure": "a calculated one from the Alexandria database"}, "values": {"log_moment_slope_with_log_volume": 0.81, "hydrostatic_bulk_modulus_GPa": 194}, "ground_state": {"method": "r²SCAN", "program": "dft", "energy_above_hull_meV_per_atom": 86, "magnetic_order": "ferromagnetic"}, "notes_on_the_results": {"notes": ["With 2% less and more volume (steps of 0.02 in ln V), and the shape and atoms relaxed, in the same magnetic order, the pressure changes by +4.07 and −3.68 GPa, which is a bulk modulus of 194 GPa. Each 1% of volume changes a by 0.30%, b by 0.36% and c by 0.34%.", "The integral of the spin density's size, which is 0.24 μB per atom, changes by −1.55% when squeezed and by +1.68% when stretched, so d ln m/d ln V is 0.81. The net moment changes by −0.013 and +0.014 μB per formula unit."]}, "run_times": {"this_property": ["r²SCAN relaxation in a fixed cell, 6 runs (6 atoms, 972 k-points, spin-polarised): from 15 s (1 step) to 42 s (3 steps) on 16 vCPUs (Intel Xeon), summing to 2.6 min."]}}